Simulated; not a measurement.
{"formula": "NbP2Se6", "space_group": "P1", "property": "band gap", "method": {"name": "HSE06, without phonons or spin–orbit coupling", "program": "dft", "known_error": "In our one test on a magnet of a 4d or 5d metal HSE06's gap was about 2 eV wider than the measured one, and in 44 magnetic insulators of 3d metals it missed by 0.7 eV on average."}, "notes": ["The least direct gap is taken within one spin.", "HSE06's band edges were sought on its k-mesh, at points where the ground state's bands lie at or near their edges, and where its own levels pointed to a narrower gap. So a place that symmetry doesn't fix is usually taken from those bands, and is only rough.", "An atomic sphere holds only a third to three quarters of a 4d or 5d ion's spin.", "Coordinates of k are in the reciprocal axes of the conventional cell.", "The remaining notes are on the crystal's structure and ground state.", "r²SCAN+rVV10 can choose the wrong magnetic order, or give one to a crystal that really has none."], "caution": "Some of these results are doubtful; see the notes after them.", "structure": {"cell": {"a": 6.322, "b": 6.403, "c": 7.506, "alpha": 65.15, "beta": 65.25, "gamma": 60.44}, "sites": [["Nb", "1a", 0, 0, 0], ["P", "1a", 0.6291, 0.5879, 0.1646], ["P", "1a", 0.7304, 0.6987, 0.8297], ["Se", "1a", 0.0848, 0.3825, 0.7405], ["Se", "1a", 0.2516, 0.8746, 0.2546], ["Se", "1a", 0.4156, 0.7461, 0.7475], ["Se", "1a", 0.6155, 0.2143, 0.2565], ["Se", "1a", 0.796, 0.0425, 0.7402], ["Se", "1a", 0.9247, 0.5764, 0.2484]], "relaxed_in": "r²SCAN+rVV10", "starting_structure": "a calculated one from the Alexandria database"}, "values": {"band_gap_eV": 1.11, "gap_type": "indirect", "valence_top_at": "near k = (0.63, 0.4, 0.14)", "conduction_bottom_at": "near k = (0.5, 0.43, 0.36)", "least_direct_gap_eV": 1.17, "least_direct_gap_at": "near k = (−0.36, 0.23, 0.18)", "sizes_of_the_largest_moments_within_atomic_spheres_μB": {"Nb": 0.64}}, "ground_state": {"method": "r²SCAN+rVV10", "program": "dft", "energy_above_hull_meV_per_atom": 41, "band_gap_eV": 0.46, "magnetic_order": "ferromagnetic", "kind_of_order_is_decided_in_this_method": false}, "notes_on_the_results": {"notes": ["At their nearest, the two edges' k-points lie 0.29 Å⁻¹ apart.", "Both edges belong to the majority spin.", "HSE06 can hold up moments and open a false gap in a compound of a 4d or 5d metal that is really a metal, as many ruthenates and molybdates are.", "The remaining notes are on the crystal's structure and ground state.", "The crystal's relaxation began in space group R3 with 9 atoms in the primitive cell, and didn't keep that symmetry.", "The magnetic order is undecided, since an order that lay near or below parallel spins in rougher runs has no final run on this structure."]}, "run_times": {"this_property": ["HSE06 single point with band energies (9 atoms, 48 k-points, bands at 11 k-points, spin-polarised): 82 s on 16 vCPUs (AMD EPYC)."]}}